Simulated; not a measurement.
{"formula": "C8H10KNO6S", "space_group": "P-1", "property": "spin–orbit splittings at the band edges", "method": {"name": "r²SCAN with spin–orbit coupling", "program": "dft", "known_error": "In our tests on 11 semiconductors with no atom heavier than tellurium, r²SCAN's split-off energies were typically 5% under the measured ones (in Carrier and Wei, arXiv:cond-mat/0403409), while its gaps are usually too narrow, and its spin splittings have had only one test against measurement (Sakano et al., arXiv:1205.3005)."}, "notes": ["The bands, and so the gap, were made self-consistent with spin–orbit coupling, with no atom moved.", "The crystal has an inversion, which with time reversal keeps every level twofold, so no band's spins are split.", "Coordinates of k are in the reciprocal axes of the conventional cell.", "The remaining notes are on the crystal's structure and ground state.", "The gap in r²SCAN+rVV10 is typically 20 to 30% too narrow, by our tests."], "structure": {"cell": {"a": 6.724, "b": 6.882, "c": 12.021, "alpha": 88.08, "beta": 81.43, "gamma": 78.88}, "sites": [["K", "2i", 0.2042, 0.2073, 0.0529], ["C", "2i", 0.1007, 0.6392, 0.3375], ["C", "2i", 0.1075, 0.7026, 0.4448], ["C", "2i", 0.2792, 0.6059, 0.2605], ["C", "2i", 0.2925, 0.7319, 0.4755], ["C", "2i", 0.3809, 0.8878, 0.7589], ["C", "2i", 0.4399, 0.8317, 0.6372], ["C", "2i", 0.4639, 0.633, 0.2895], ["C", "2i", 0.4715, 0.6954, 0.3972], ["O", "2i", 0.0429, 0.8433, 0.1031], ["O", "2i", 0.1133, 0.1249, 0.2794], ["O", "2i", 0.2095, 0.591, 0.9636], ["O", "2i", 0.2729, 0.5383, 0.1532], ["O", "2i", 0.3809, 0.1853, 0.4101], ["O", "2i", 0.4065, 0.8064, 0.0408], ["N", "2i", 0.285, 0.7967, 0.5854], ["H", "2i", 0.0316, 0.2705, 0.4949], ["H", "2i", 0.0411, 0.3851, 0.6873], ["H", "2i", 0.1276, -0.0166, 0.2709], ["H", "2i", 0.1429, 0.8184, 0.6333], ["H", "2i", 0.216, 0.1419, 0.3281], ["H", "2i", 0.2172, 0.9402, 0.7823], ["H", "2i", 0.4263, 0.7573, 0.8102], ["H", "2i", 0.3862, 0.2828, 0.5787], ["H", "2i", 0.3996, 0.3957, 0.7728], ["H", "2i", 0.4637, 1.0012, 0.7779], ["S", "2i", 0.2306, 0.7097, 0.0567]], "relaxed_in": "r²SCAN+rVV10", "starting_structure": "a measured one from the Crystallography Open Database"}, "values": {"r²SCAN_gap_without_the_coupling_eV": 3.88, "r²SCAN_gap_with_the_coupling_eV": 3.88, "valence_top_at": "zone-boundary point k = (0.5, 0, 0)", "conduction_bottom_at": "near k = (0.13, 0.46, −0.25)", "valence_spin_splitting_meV": 0, "valence_spin_splitting_coefficient_α_eV_Å": 0, "conduction_spin_splitting_meV": 0, "conduction_spin_splitting_coefficient_α_eV_Å": 0}, "ground_state": {"method": "r²SCAN+rVV10", "program": "dft", "energy_above_hull_meV_per_atom": 157, "magnetic_order": "none"}, "notes_on_the_results": {"notes": ["Without the coupling, neither edge is a threefold level that lies clear of the other bands, so no split-off energy is given."]}, "run_times": {"this_property": ["r²SCAN single point, 2 runs (54 atoms): 12 s (24 k-points) and 28 s (90 k-points) on 16 vCPUs (AMD EPYC).", "r²SCAN single point with band energies, 3 runs (54 atoms, 24 k-points): from 12 s (bands at 15 k-points) to 55 s (bands at 105 k-points) on 16 vCPUs (AMD EPYC), summing to 83 s.", "r²SCAN+SOC single point with band energies (54 atoms, 24 k-points, with a search for the band edges over many further k-points): 40 s on 16 vCPUs (AMD EPYC).", "Together these used 43 vCPU-minutes."]}}